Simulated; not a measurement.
{"formula": "La3Pd3Bi4", "space_group": "I-43d", "property": "electric field gradients and quadrupole couplings", "method": {"name": "r²SCAN+rVV10", "program": "our DFT code", "known_error": "In our tests on 74 crystals, 83 quadrupole couplings of various elements lay typically 10% from the measured ones, and within 25% four times in five, though small ones can be far off."}, "notes": ["The gradients are for atoms at rest. Vzz is the tensor's principal value of largest size. A coupling is the size of eQVzz/h, for the isotope's tabulated quadrupole moment Q (Stone, IAEA, INDC(NDS)-0833, 2021, and for Bi arXiv:2503.19488). The gradients are calculated with harder PAW data than usual, which can change the gradients at elements other than Bi by about a tenth.", "Spin–orbit coupling is left out, which can move the gradients at and beside Bi. In our tests it moved some heavy elements' by next to nothing, and Bi's in Bi₂Se₃ by over half.", "The gradient at Pd is what is left of large parts that cancel. In our repeats of gradients over 0.3 × 10²¹ V/m² that passed our other checks, our DFT code's and VASP's sizes differed by over a quarter at 3 of 36 sites of Pd and 12 of 55 of Pt."], "caution": "Some of these results are doubtful; see the notes after them.", "values": {"sites": {"La": {"Vzz_1e21_V_per_m2": 4.56, "asymmetry": 0.0, "isotope": "139La", "quadrupole_coupling_size_MHz": 22.7, "highest_NQR_line_MHz": 4.86}, "Pd": {"Vzz_1e21_V_per_m2": -3.24, "asymmetry": 0.0, "isotope": "105Pd", "quadrupole_coupling_size_MHz": 51.7, "highest_NQR_line_MHz": 15.5}, "Bi": {"Vzz_1e21_V_per_m2": -36.1, "asymmetry": 0.0, "Vzz_axis": "along ⟨111⟩", "isotope": "209Bi", "quadrupole_coupling_size_MHz": 369, "highest_NQR_line_MHz": 61.5}}}, "structure": {"cell": {"a": 10.164}, "sites": [["La", "12a", 0.375, 0, 0.25], ["Pd", "12b", 0.875, 0, 0.25], ["Bi", "16c", 0.0829, 0.0829, 0.0829]], "relaxed_in": "r²SCAN+rVV10", "starting_structure": "a calculated one from the Alexandria database"}, "ground_state": {"method": "r²SCAN+rVV10", "program": "our DFT code", "energy_above_hull_meV_per_atom": 16, "magnetic_order": "none"}, "notes_on_the_results": {"notes": ["Among the atoms of Bi, Vzz lies along 4 different directions.", "By Löwdin's projections, Bi's p orbital along the axis of Vzz holds 1.28 electrons, and the two across it 1.12 each on average. These counts move charge from anions to cations, so they compare only between sites with like neighbours, and to about 0.03 electron. In our tests an imbalance of under 0.2 electron followed the gradient poorly.", "At La and Pd, a coarser mesh of k-points may change the gradient by up to a quarter, or by 0.04 × 10²¹ V/m² where it is small."]}, "run_times": {"this_property": ["Our DFT code, r²SCAN+rVV10 single point with electric field gradients, 2 runs (20 atoms, 800 eV cutoff): 2.9 min (6×6×6 k-mesh) and 3.0 min (8×8×8 k-mesh) on 16 vCPUs (Intel Xeon).", "Our DFT code, r²SCAN+rVV10 single point (20 atoms, 6×6×6 k-mesh): 47 s on 16 vCPUs (Intel Xeon).", "Together these used 1.8 vCPU-hours."]}}